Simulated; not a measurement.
{"formula": "Ag2HgSnTe2Se2", "space_group": "Fmm2", "property": "surface energy and work function", "of": {"face": "(0 0 1)", "terminations": ["half a plane of Ag, with 2 Se at 1.36 Å beneath it as cut", "half a plane of Ag, with 2 Te at 1.70 Å beneath it as cut"]}, "method": {"name": "r²SCAN+rVV10 on a slab", "program": "dft", "known_error": "In our r²SCAN tests, work functions were 0.2 eV too low on average and up to 0.7 (37 faces of 16 crystals), and five elements' mean surface energies within 21% of measurement; compounds' are untested."}, "notes": ["The surface stress is rough: in our test on one face of a metal, it went from 0.8 to 1.9 N/m with the mesh and the thickness.", "The cut leaves half of one plane on each side, and a face that ends in a whole plane can have very different values.", "The cut breaks 5.1 Ag–Se (2.62 Å) and 5.1 Ag–Te (2.76 Å) bonds per nm², for the two new faces together.", "The slab's two sides differ, so its energy and stress are their means, and any pair of numbers is in the order of the terminations.", "The slab is bare and stoichiometric. A learned potential (PET-OMat) chose its cut and starting positions, from which r²SCAN+rVV10 relaxed it, with its middle held. A reconstruction may have been missed, and no other thickness was tried.", "The values leave out spin–orbit coupling.", "The remaining notes are on the crystal's structure and ground state.", "r²SCAN+rVV10 puts Cu's and Ag's filled d levels too high, so such a compound's gap is typically 0.6 to 1.1 eV too narrow, and can close."], "caution": "Some of these results are doubtful; see the notes after them.", "values": {"mean_surface_energy_J_per_m2": 0.33, "work_function_eV": [5.2, 4.52], "mean_tensile_surface_stress_averaged_over_directions_N_per_m": 0.1, "outer_atoms_move_out_from_slab_middle_A": [{"Ag": -1.2}, {"Ag": -1.42}]}, "structure": {"cell": {"a": 8.687, "b": 8.952, "c": 12.519}, "sites": [["Ag", "8b", 0.25, 0.25, 0], ["Hg", "4a", 0, 0, 0.2336], ["Sn", "4a", 0, 0, 0.7296], ["Te", "8c", 0, 0.2447, 0.8641], ["Se", "8d", 0.2409, 0, 0.6086]], "relaxed_in": "r²SCAN+rVV10", "starting_structure": "a calculated one from the Open Quantum Materials Database", "slab": {"atoms": 24, "thickness_A": 18.8, "surface_cell": {"a": 6.24, "b": 6.24, "gamma": 91.7}}}, "ground_state": {"method": "r²SCAN+rVV10", "program": "dft", "energy_above_hull_meV_per_atom": 47, "magnetic_order": "none"}, "notes_on_the_results": {"notes": ["Relaxing moves Ag atoms by up to 1.4 Å, so the values are of a face that has rearranged, and may no longer end as it was cut.", "The atoms of so soft a crystal can stay where the learned potential left them, with forces under the limit, so the outer atoms' moves are unsure."]}, "run_times": {"this_property": ["The learned potential PET-OMat, first guess at the structure, which DFT may not use (8 atoms): 8 s on 4 vCPUs (AMD EPYC).", "The learned potential PET-OMat, screening and relaxations of candidate slabs, 3 runs (at most 112 atoms): from 54 s (1 face) to 4.7 min (13 faces) on 16 vCPUs (AMD EPYC), summing to 6.9 min.", "r²SCAN+rVV10 relaxation in a fixed cell, 5 runs (cell with vacuum): from 68 s (24 atoms, 25 k-points, 7 steps) to 4.8 min (48 atoms, 20 k-points, 8 steps) on 16 vCPUs (AMD EPYC), summing to 14 min.", "r²SCAN+rVV10 single point, 9 runs: from 30 s (8 atoms, 960 k-points) to 3.0 min (48 atoms, 40 k-points, cell with vacuum) on 16 vCPUs (AMD EPYC), summing to 15 min.", "r²SCAN+rVV10 single point with band energies, 2 runs (cell with vacuum): 89 s (24 atoms, 64 k-points, bands at 20 k-points) and 4.5 min (48 atoms, 40 k-points, bands at 17 k-points) on 16 vCPUs (AMD EPYC).", "Together these used 11 vCPU-hours.", "These runs were for 5 cuts of its faces together."]}}